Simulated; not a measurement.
{"formula": "SrAu2In6", "space_group": "P4/mmm", "property": "optical response and colour of a metal", "method": {"name": "r²SCAN", "program": "dft", "known_error": "In our tests on 21 metals, its reflectance near 633 nm missed the measured one by 4 percentage points in the median, but by 19 to 28 in copper, TiN and AuAl₂, and in an earlier test by 38 in VN."}, "notes": ["The spectrum is that of independent particles, without local fields or spin–orbit coupling. The free electrons' damping isn't calculated, but taken as 0.1 eV. The transitions between bands are smeared by 0.1 eV, and their lifetimes, which would smooth peaks and dips, are left out.", "A reflectance is a flat surface's at normal incidence, and the colour is that of its mirror reflection in daylight. They and ε are means over polarisations. The film is free-standing and has that mean ε, and the sunlight is AM1.5G. The sphere is far smaller than the wavelength, and a value for a range is a mean over photon energy.", "r²SCAN puts the filled d bands of Au too high, so any transitions from them begin too low, in a true metal by some tenths of an eV.", "The lowest plasmon is taken as the first energy at which ε₁ rises through zero with an ε₂ under 2, or under 5 if that zero is sharp. The strongest peak of energy loss can lie far higher. Over 8 eV ε₁ often grazes zero, so the plasmon can be many eV wide, and another zero could have counted. Its energy hasn't been tested against measurement."], "structure": {"cell": {"a": 4.487, "c": 11.335}, "sites": [["Sr", "1a", 0, 0, 0], ["Au", "2h", 0.5, 0.5, 0.1193], ["In", "1b", 0, 0, 0.5], ["In", "1d", 0.5, 0.5, 0.5], ["In", "4i", 0, 0.5, 0.2763]], "relaxed_in": "r²SCAN", "starting_structure": "a calculated one from the Alexandria database"}, "values": {"unscreened_plasma_energy_of_free_electrons_eV": 6.42, "least_unscreened_plasma_energy_over_polarisations_eV": 4.28, "polarisation_of_plasmon_and_onset": "across c", "lowest_plasmon_eV": 11.31, "interband_onset_eV": null, "reflectance_percent": {"450 nm": 80, "550 nm": 82, "633 nm": 82, "650 nm": 82}, "permittivity_at_633_nm": {"ε1": -28, "ε2": 20}, "interband_ε2": {"0.5 eV": 77, "0.75 eV": 92, "1 eV": 78, "1.25 eV": 55, "1.5 eV": 38, "2 eV": 19, "3 eV": 7.6, "5 eV": 2.3}, "plasmonic_quality_−ε1/ε2_at_633_nm": 1.4, "colour_CIELAB": {"L*": 92, "a*": 0, "b*": 1, "C*": 1}, "sunlight_absorbed_by_an_opaque_piece_percent": 18, "daylight_through_a_10_nm_film_percent": 18, "width_of_hyperbolic_range_eV": 0.0, "absorption_of_a_small_sphere_in_water_um2_per_um3": {"400 to 700 nm": 8.4, "700 to 1350 nm": 1.7}, "mean_interband_ε2_from_800_to_2500_nm": 69}, "ground_state": {"method": "r²SCAN", "program": "dft", "energy_above_hull_meV_per_atom": 102, "magnetic_order": "none"}, "notes_on_the_results": {"notes": ["The free electrons' plasma energy is 6.42 eV (7.3 across c and 4.3 along c). The plasmon is given for light polarised across c, where the crystal conducts best. With the transitions between bands, the lowest plasmon lies at 11.31 eV, where that polarisation's ε₁ rises through zero and ε₂, with the free electrons' part, is 0.61.", "For light polarised across c, the ε₂ of the transitions between bands is already over 1 at 0.3 eV, the lowest energy that is looked at, so no onset is given. A clear window, in which it stays under 1 just above the plasmon, is looked for only where the plasmon lies under 5 eV.", "At 633 nm, depending on the polarisation, it reflects 85% across c and 76% along c, a contrast of 9 points.", "The absorption of a small sphere of it in water has no strong, clear peak between 0.5 and 5 eV, but rises to 206 μm² per μm³ by 5 eV. The sphere's plasmon needs ε₁ near −3.5 and a small ε₂.", "From 0.48 eV to 0.93 eV, ε₁ is negative for one polarisation and positive for another. But to count as hyperbolic it has to be larger in size than ε₂ in both, and no such range is 0.05 eV wide. Within that stretch it comes nearest at 0.64 eV, where ε is −101 + 99i across c and 49 + 90i along c."]}, "run_times": {"this_property": ["r²SCAN single point with independent-particle optics (9 atoms, 256 k-points, 128-point k-mesh for the optics, 136 bands, k·p interpolation between the k-points): 1.8 min on 4 vCPUs (AMD EPYC)."]}}